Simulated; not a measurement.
{"formula": "CsMgScSe3", "space_group": "P2_1/m", "property": "relaxed structure and formation energy", "method": {"name": "r²SCAN+rVV10", "program": "dft"}, "notes": ["A learned potential took the relaxation's first steps, and DFT finished it. No distortion of lower symmetry was looked for, except any that an order of spins or orbitals brings, so the crystal may be unstable against one.", "The hull is built from a list of measured and predicted phases of these elements, in the same method. Most of those were relaxed by a learned potential and then loosely by DFT, which in a few left the potential's cell as it was.", "In our tests the cohesive energies of 22 transition metals missed by 0.4 eV per atom on average, and a compound carries its elements' errors in proportion.", "A label such as Se1 counts that element's sites, in the structure's order.", "The formation energy is relative to bcc Cs, hcp Mg, hcp Sc (ferromagnetic in r²SCAN+rVV10, unlike the real metal; the moments lower that metal by about 40 meV per Sc atom) and trigonal Se.", "Our list of phases has no other structure of this formula, so none was compared.", "The gap in r²SCAN+rVV10 is typically 20 to 30% too narrow, by our tests."], "structure": {"cell": {"a": 9.248, "b": 4.095, "c": 10.254, "beta": 112.41}, "sites": [["Cs", "2e", 0.2301, 0.25, 0.251], ["Mg", "2e", 0.0862, 0.25, 0.6175], ["Sc", "2e", 0.6667, 0.25, 0.1241], ["Se", "2e", 0.1305, 0.25, 0.8731], ["Se", "2e", 0.5162, 0.25, 0.8507], ["Se", "2e", 0.7908, 0.25, 0.4442]], "relaxed_in": "r²SCAN+rVV10", "before_relaxation": {"source": "a calculated one from the Open Quantum Materials Database", "space_group": "P2_1/m", "cell": {"a": 9.326, "b": 4.131, "c": 10.427, "beta": 113.06}, "sites": [["Cs", "2e", 0.2298, 0.25, 0.2482], ["Mg", "2e", 0.0873, 0.25, 0.6166], ["Sc", "2e", 0.6664, 0.25, 0.1242], ["Se", "2e", 0.1314, 0.25, 0.8701], ["Se", "2e", 0.5162, 0.25, 0.853], ["Se", "2e", 0.7901, 0.25, 0.4432]]}}, "values": {"formation_energy_eV_per_atom": -1.712, "energy_above_hull_meV_per_atom": 40, "cohesive_energy_eV_per_atom": 4.2, "band_gap_eV": 2.15, "gap_is_direct": true, "least_direct_gap_eV": 2.15, "density_g_per_cm3": 4.06, "volume_Å3_per_atom": 29.92, "magnetic_order": "none", "dimensions_of_bonding": 3, "is_polar": false, "nearest_neighbours_Å": {"Mg–Se": 2.49, "Sc–Se": 2.61, "Cs–Se": 3.56}, "neighbours": {"Cs": "7 Se at 3.56 to 3.80 Å", "Mg": "4 Se (1 at 2.49, 2 at 2.54 and 1 at 2.63 Å) [MgSe₄ tetrahedron, angles 106 to 115°]", "Sc": "6 Se at 2.61 to 3.04 Å [ScSe₆ octahedron, uneven bonds, angles 83 to 97°]", "Se1": "1 Mg at 2.49 Å, 2 Sc at 2.77 Å and 3 Cs (1 at 3.62 and 2 at 3.70 Å)", "Se2": "3 Sc (1 at 2.61 and 2 at 2.73 Å) and 2 Cs at 3.56 Å", "Se3": "3 Mg (2 at 2.54 and 1 at 2.63 Å), 1 Sc at 3.04 Å and 2 Cs at 3.80 Å"}, "shortest_distances_of_other_pairs_Å": {"Mg–Mg": 3.1, "Mg–Sc": 3.44, "Sc–Sc": 3.77}, "lowest_mixture_of_other_formulas": [{"formula": "Cs2Mg3Se4", "space_group": "Ibam", "share_of_atoms": 0.5, "formation_energy_eV_per_atom": -1.533, "structure_is_by_analogy": true}, {"formula": "CsSc3Se5", "space_group": "Pnma", "share_of_atoms": 0.5, "formation_energy_eV_per_atom": -1.97, "structure_is_by_analogy": true}], "energy_above_that_mixture_meV_per_atom": 40}, "notes_on_the_results": {"notes": ["Through its 4 Se, Mg shares edges with 2 Mg and 2 Sc, and corners with 2 Mg (Mg–Se–Mg 108°) and 1 Sc. Through its 6 Se, Sc shares edges with 2 Mg and 4 Sc, and a corner with 1 Mg. That count leaves out Cs.", "No moments survive from a start with parallel spins.", "The band gap is direct, at Γ."], "on_the_method": {"known_error": "On compounds with a large volume per atom in our tests, it missed measured formation enthalpies by 0.06 eV per atom and volumes by 1.7% on average. Its competing phases and elements may have used any of our builds. Put on one zero, their energies agreed within 0.13 meV per atom in nine of ten, but about one magnetic run in fifty ended in another state."}}, "run_times": {"relaxation_and_ground_state": ["The learned potential PET-MAD, first guess at the structure, which DFT may not use (12 atoms): 12 s on 4 vCPUs (AMD EPYC).", "r²SCAN+rVV10 single point (12 atoms, 32 k-points, spin-polarised): 21 s on 4 vCPUs (Intel Xeon).", "r²SCAN+rVV10 single point (12 atoms, 120 k-points): 11 s on 16 vCPUs (Intel Xeon).", "r²SCAN+rVV10 relaxation (12 atoms, 32 k-points, 6 steps): 12 s on 16 vCPUs (Intel Xeon).", "r²SCAN+rVV10 single point with band energies (12 atoms, 32 k-points, bands at 68 k-points): 16 s on 16 vCPUs (Intel Xeon).", "r²SCAN+rVV10 single point with band energies, 3 runs (12 atoms, 32 k-points): from 24 s (bands at 10 k-points) to 31 s (bands at 23 k-points) on 4 vCPUs (Intel Xeon), summing to 79 s.", "Together these used 18 vCPU-minutes."]}}